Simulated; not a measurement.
{"formula": "Ba6Te5", "space_group": "C2/m", "property": "Bader charges", "method": {"name": "r²SCAN+rVV10, with Bader's analysis of the density", "program": "our DFT code", "known_error": "In our tests on over 100 crystals, our DFT code's and VASP's mean charges of an element differed by 0.01 e in the median, and by about 0.3 e at most, in perchlorates, where our DFT code's match a calculation with all the electrons."}, "notes": ["A Bader charge is not an oxidation state: in a salt it's usually smaller, and in an alloy it also counts how the atoms share the space.", "Our own script averages the atoms' charges, and gives any maximum of the density on a bond between two like atoms of a non-metal or metalloid to those atoms.", "Electrons between the atoms, as in an electride, count as an atom's unless the density has a maximum there.", "The values leave out spin–orbit coupling."], "caution": "The crystal's structure or ground state is in some doubt; see the notes after the results.", "structure": {"cell": {"a": 8.535, "b": 14.782, "c": 8.534, "beta": 109.45}, "sites": [["Ba", "4i", 0.2459, 0, 0.7529], ["Ba", "8j", 0.2462, 0.1692, 0.247], ["Te", "2a", 0, 0, 0], ["Te", "4g", 0, 0.3342, 0], ["Te", "4h", 0, 0.1669, 0.5]], "relaxed_in": "r²SCAN+rVV10", "starting_structure": "a calculated one from the Alexandria database"}, "values": {"mean_charges_e": {"Ba": 1.3, "Te": -1.48}, "mean_basin_volumes_Å3": {"Ba": 34.1, "Te": 56.8}, "electrons_outside_the_atoms_per_formula_unit": 0.42}, "ground_state": {"method": "r²SCAN+rVV10", "program": "our DFT code", "energy_above_hull_meV_per_atom": 42, "magnetic_order": "ferromagnetic", "kind_of_order_is_decided_in_this_method": false}, "notes_on_the_results": {"notes": ["The density has maxima away from the nuclei, whose 0.42 electrons per formula unit belong to no atom.", "The basins leave out 4% of the cell, where the density is under 0.001 electrons per bohr³ or belongs to no atom.", "The remaining notes are on the crystal's structure and ground state.", "The magnetic order is undecided, since no order with opposed spins was tried. DFT often gives a metal weak moments that the real one lacks, so this one's may not be real."]}, "run_times": {"this_property": ["Our DFT code, r²SCAN+rVV10 single point with Bader charges (11 atoms, 192 k-points, spin-polarised): 1.9 min on 16 vCPUs (AMD EPYC)."]}}